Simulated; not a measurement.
{"molecule": "Mn(OH)", "what": "How hydroxomanganese ionises, takes up an electron and breaks into ions, in the gas", "formula": "HMnO", "ligands": {"OH": "hydroxo"}, "about": "Each species is calculated as one molecule in vacuum, in its lowest form found. Molecules are chosen to fill series, and some have never been made.", "series": ["The ions of M(OH), in the gas", "The ions of MnX, in the gas", "Ions by the loss of OH from M(OH), in the gas", "Ions by the loss of X from MnX, in the gas"], "method": {"program": "PySCF 2.15.1, with density fitting. Our own code converges most of its orbitals, by direct minimisation, moves the atoms, and does some of its sums in a faster order.", "structures": "Relaxed in ωB97X-D3(BJ) and def2-TZVP (def2-SVP on C and H past 12 atoms), with core potentials beyond Kr, and with diffuse s and p functions for an anion. Differences of its forces gave the harmonic vibrations. Hirshfeld's charges and spins rest on spherical, spin-restricted Hartree–Fock atoms in their ground configurations, with fractional fillings.", "search": "A neutral's shapes, conformers and spins were searched with the learned potential OrbMol-v2, and then with DFT. Each ion was relaxed in its likely spins, first in def2-SVP, from the neutral's structure, from forms that the potential proposed and, with up to 8 atoms, from stretched and bent ones. It's the lowest form that any start reached, even if its bonds changed. Other isomers weren't searched for, and may lie lower.", "energies": "Differences of single points on those structures, with all electrons and scalar relativity (X2C), in x2c-TZVPPall with diffuse s, p and d functions (on H, x2c-TZVPall with a diffuse s). Each electronic state is the lowest found in ωB97X-D3(BJ), and the other methods start from it. Open shells are unrestricted, and so is a singlet where that was found to lower it. The main method is ωB97M-V, whose VV10 term is added after convergence, and B2GP-PLYP is a double hybrid. Each species has the spin that is lowest in ωB97M-V, unless all three other functionals put another lower. PBE0, and r²SCAN more so, tend to spread a hole or an extra electron too widely, which makes such ions too stable. An anion counts only if it holds its electron, in ωB97M-V and at its own structure, since the energy of one that doesn't depends on the basis.", "CCSD(T)": "On BHandHLYP's determinant of the same state, in x2c-QZVPPall with diffuse s to f functions (on H, x2c-TZVPPall with diffuse s and p). The empty orbitals are cut to the natural ones with fillings over about 10⁻⁴, and MP2 adds the rest. The valence is correlated, with the outer core of groups 1 to 12 and the filled d shell of groups 13 and 14. It isn't extrapolated to a complete basis.", "shared_terms": "Every method's value includes the same spin–orbit shift, from two-component X2C with Boettger's screening, in a split-valence basis, with 30% exact and 70% non-collinear Slater exchange, whose spin part is scaled where a transition metal's spin would otherwise change. In tests that scaling itself lowered a state by up to 0.14 eV (2% of an ionisation energy), and which states had it isn't recorded. The shift can also miss much of a degenerate level's lowering, which matters most in small radicals of heavy metals. Adiabatic values and thresholds are for 0 K, with the same unscaled zero-point energies. Vertical ones have none. An affinity is positive where the anion lies below the neutral.", "neutrals_whose_search_was_refined_in_PBE0-D3(BJ)_in_dft": ["OH"]}, "checks_against_measurements": ["On 24 measured vertical ionisation energies of transition metals' compounds (d⁰ and d¹⁰ halides and oxides, metallocenes and two carbonyls), ωB97M-V is off by a mean of 0.22 eV (2.3%), which passes the limit of 5% that was set beforehand, as do its trends. It had no case like this one, so this counts as unchecked.", "On 23 measured adiabatic ionisation energies of transition metals' compounds (small oxides, carbonyls, Cp compounds and three monofluorides), ωB97M-V is off by a mean of 0.22 eV (2.9%), which passes the limit of 5% that was set beforehand, as do its trends. It had no case like this one, so this counts as unchecked.", "On 36 measured adiabatic electron affinities of transition metals' compounds (mostly oxides and carbonyls, with only two halides), ωB97M-V is off by a mean of 0.20 eV (9.8%), which passes the limit of 12% that was set beforehand, as do its trends. It had no case like this one, so this counts as unchecked.", "On 14 measured vertical detachment energies (two thirds of them of metal halides' closed-shell anions), ωB97M-V is off by a mean of 0.13 eV (2.7%), but that is too few to judge. It gave no value for 1 more. Its mean signed error is -2.0%, and its largest is 0.22 eV. Its differences between related molecules are 17% off, and 5 of the 5 that are clearly not zero have the right sign. The other methods' mean errors are PBE0-D3(BJ) 11.1% on 14, r²SCAN-D4 15.0% on 14, B2GP-PLYP-D3(BJ) 5.4% on 14, CCSD(T) 1.2% on 14.", "On 16 measured thresholds of dissociative ionisation (of halomethanes, three hydrides and three carbonyls), ωB97M-V is off by a mean of 0.25 eV (2.1%), which passes the limit of 3% that was set beforehand, as do its trends. It had no case like this one, so this counts as unchecked.", "Vertical affinities and the other thresholds have no check of their own."], "check_of_the_search": "120 of these molecules, of up to 25 atoms, were drawn at random and calculated again from other starts, with twice the search. Of 63 main-group ones, 59 kept their ionisation energies and adiabatic affinity within 0.05 eV (about 0.5% of an ionisation energy), and in 1 a value changed by over 0.2 eV or only one search found the ion. Of 57 with a transition metal, 54 kept their ionisation energies and adiabatic affinity within 0.05 eV (about 0.5% of an ionisation energy), and in none a value changed by over 0.2 eV or only one search found the ion.", "check_in_a_second_code": "Psi4 1.11 repeated ωB97M-V's single points for 56 small molecules drawn at random, from its own first guess and with no search for the electronic state. Of 99 adiabatic ionisation energies and affinities, 88 agree within 0.02 eV (about 0.2% of an ionisation energy, or 1% of an affinity), and 9 differ by over 0.1 eV. In 8 of those Psi4's total energies are the higher, as they would be if it stopped in a higher state. The median difference is 0.3 meV. ", "ionisation": {"vertical_ionisation_energy": {"eV": {"ωB97M-V": 7.49, "PBE0-D3(BJ)": 7.62, "r²SCAN-D4": 7.71, "B2GP-PLYP-D3(BJ)": 7.56, "CCSD(T)": 7.65}, "agreement": "They agree on its sign, and span 0.22 eV (3% of ωB97M-V's).", "of_which_eV": {"spin–orbit": 0.0}}, "adiabatic_ionisation_energy": {"eV": {"ωB97M-V": 7.36, "PBE0-D3(BJ)": 7.48, "r²SCAN-D4": 7.56, "B2GP-PLYP-D3(BJ)": 7.45, "CCSD(T)": 7.53}, "agreement": "They agree on its sign, and span 0.20 eV (3% of ωB97M-V's).", "of_which_eV": {"zero-point": 0.01, "spin–orbit": 0.0}}, "the_ion's_relaxation_from_the_neutral's_structure_in_ωB97M-V_eV": -0.13, "the_orbital_that_is_emptied_in_ωB97M-V": {"percent_on": {"Mn 4s": 75, "O 2p": 6, "beyond the free atoms' filled and partly filled shells": 14}, "rms_radius_Å": 1.7, "without_that_electron_it_is_a": "sextet"}}, "attachment": {"vertical_electron_affinity": {"eV": {"ωB97M-V": 1.01, "PBE0-D3(BJ)": 0.73, "r²SCAN-D4": 0.67, "B2GP-PLYP-D3(BJ)": 0.85, "CCSD(T)": 0.92}, "agreement": "They agree on its sign, and span 0.34 eV (34% of ωB97M-V's).", "of_which_eV": {"spin–orbit": 0.0}}, "adiabatic_electron_affinity": {"eV": {"ωB97M-V": 1.11, "PBE0-D3(BJ)": 0.82, "r²SCAN-D4": 0.74, "B2GP-PLYP-D3(BJ)": 0.94, "CCSD(T)": 1.0}, "agreement": "They agree on its sign, and span 0.37 eV (33% of ωB97M-V's).", "of_which_eV": {"zero-point": 0.0, "spin–orbit": 0.0}}, "anion's_vertical_detachment_energy": {"eV": {"ωB97M-V": 1.18, "PBE0-D3(BJ)": 0.88, "r²SCAN-D4": 0.82, "B2GP-PLYP-D3(BJ)": 1.0, "CCSD(T)": 1.08}, "agreement": "They agree on its sign, and span 0.36 eV (31% of ωB97M-V's).", "of_which_eV": {"spin–orbit": 0.0}}, "the_ion's_relaxation_from_the_neutral's_structure_in_ωB97M-V_eV": -0.09, "the_extra_electron's_orbital_in_the_relaxed_anion_in_ωB97M-V": {"percent_on": {"Mn 4s": 80, "Mn 3d": 6, "beyond the free atoms' filled and partly filled shells": 11}, "rms_radius_Å": 2.4, "without_that_electron_it_is_a": "septet"}}, "breaking": {"a_threshold_is": "The least energy that an electron has to bring, for two parts at rest in their lowest forms. An ion can appear later than that, since no barrier or rate of breaking is calculated, and attachment happens only at the molecule's resonances, which aren't calculated either. A negative threshold means that the step gives out energy. To break a bond into neutrals or an ion pair, an electron usually has to excite the molecule first, which can take several eV more than the energy given. Only the breaks that are listed were calculated, and another, such as one within a ligand or the loss of H2 or HX, may need less.", "breaks": [{"parts": [{"species": "Mn", "name": "manganese atom", "spins": {"Mn": "sextet", "Mn⁺": "septet"}, "in_ωB97M-V_eV": {"adiabatic ionisation energy": 7.56}, "notes": ["The lowest form found of Mn⁻ doesn't hold its electron in ωB97M-V."]}, {"species": "OH", "name": "hydroxyl radical", "spins": {"OH": "doublet", "OH⁺": "triplet", "OH⁻": "singlet"}, "in_ωB97M-V_eV": {"adiabatic ionisation energy": 12.98, "adiabatic electron affinity": 1.7}}], "thresholds": [{"bond dissociation energy at 0 K": "Mn(OH) → Mn + OH", "eV": {"ωB97M-V": 3.1, "PBE0-D3(BJ)": 3.44, "r²SCAN-D4": 3.8, "B2GP-PLYP-D3(BJ)": 3.21, "CCSD(T)": 3.35}, "agreement": "They agree on its sign, and span 0.70 eV (23% of ωB97M-V's).", "of_which_eV": {"zero-point": -0.07, "spin–orbit": 0.0}}, {"dissociative ionisation": "e⁻ + Mn(OH) → Mn⁺ + OH + 2 e⁻", "eV": {"ωB97M-V": 10.66, "PBE0-D3(BJ)": 10.56, "r²SCAN-D4": 10.76, "B2GP-PLYP-D3(BJ)": 10.57, "CCSD(T)": 10.75}, "agreement": "They agree on its sign, and span 0.20 eV (2% of ωB97M-V's).", "of_which_eV": {"zero-point": -0.07, "spin–orbit": 0.0}, "dissociation_energy_of_Mn(OH)⁺_into_these_in_ωB97M-V_eV": 3.3}, {"dissociative ionisation": "e⁻ + Mn(OH) → Mn + OH⁺ + 2 e⁻", "eV": {"ωB97M-V": 16.08, "PBE0-D3(BJ)": 16.4, "r²SCAN-D4": 16.8, "B2GP-PLYP-D3(BJ)": 16.14, "CCSD(T)": 16.27}, "agreement": "They agree on its sign, and span 0.72 eV (4% of ωB97M-V's).", "of_which_eV": {"zero-point": -0.11, "spin–orbit": 0.0}, "dissociation_energy_of_Mn(OH)⁺_into_these_in_ωB97M-V_eV": 8.72}, {"dissociative attachment": "e⁻ + Mn(OH) → Mn + OH⁻", "eV": {"ωB97M-V": 1.39, "PBE0-D3(BJ)": 1.86, "r²SCAN-D4": 2.19, "B2GP-PLYP-D3(BJ)": 1.47, "CCSD(T)": 1.57}, "agreement": "They agree on its sign, and span 0.80 eV (58% of ωB97M-V's).", "of_which_eV": {"zero-point": -0.07, "spin–orbit": 0.0}, "dissociation_energy_of_Mn(OH)⁻_into_these_in_ωB97M-V_eV": 2.5}, {"ion pair": "e⁻ + Mn(OH) → Mn⁺ + OH⁻ + e⁻", "eV": {"ωB97M-V": 8.96, "PBE0-D3(BJ)": 8.99, "r²SCAN-D4": 9.15, "B2GP-PLYP-D3(BJ)": 8.83, "CCSD(T)": 8.97}, "agreement": "They agree on its sign, and span 0.32 eV (4% of ωB97M-V's).", "of_which_eV": {"zero-point": -0.07, "spin–orbit": 0.0}}]}], "notes": ["In ωB97M-V the lowest dissociative ionisation here is e⁻ + Mn(OH) → Mn⁺ + OH + 2 e⁻, at 10.66 eV. It's the lowest in the other methods too."]}, "structures": [{"species": "Mn(OH)", "spin": "septet", "⟨S²⟩_in_ωB97M-V": 12.0, "spins_relaxed": ["singlet", "triplet", "quintet", "septet"], "electronic_energies_of_other_low_spins_over_this_one_eV": {"quintet": {"ωB97M-V": 0.16, "PBE0-D3(BJ)": 0.57, "r²SCAN-D4": 0.71, "B2GP-PLYP-D3(BJ)": 0.44, "note": "This is a mixture of spins (⟨S²⟩ is 6.72 in ωB97M-V), so the pure quintet's gap may differ much."}}, "starts_relaxed": {"by the learned potential": 32, "by DFT": 20}, "in_ωB97X-D3(BJ)": {"parts": [{"part": "Mn", "count": 1, "Hirshfeld_charge_e": 0.32, "Hirshfeld_spin": 5.8}, {"part": "OH", "count": 1, "distances_Å": {"Mn–O": 1.841}, "Hirshfeld_charge_e": -0.32, "Hirshfeld_spin": 0.2}], "zero_point_energy_eV": 0.303, "harmonic_wavenumbers_cm⁻¹": "238 664 3984", "atoms_Å": "Mn 0.000 0.000 0.000; O 0.167 1.502 -1.051; H -0.169 2.016 -1.780"}}, {"species": "Mn(OH)⁺", "spin": "sextet", "⟨S²⟩_in_ωB97M-V": 8.76, "spins_relaxed": ["doublet", "quartet", "sextet", "octet"], "starts_relaxed": {"by the learned potential": 46, "by DFT": 9}, "in_ωB97X-D3(BJ)": {"parts": [{"part": "Mn", "count": 1, "Hirshfeld_charge_e": 1.12, "Hirshfeld_spin": 4.73}, {"part": "OH", "count": 1, "distances_Å": {"Mn–O": 1.737}, "Hirshfeld_charge_e": -0.12, "Hirshfeld_spin": 0.27}], "zero_point_energy_eV": 0.308, "harmonic_wavenumbers_cm⁻¹": "238 809 3926", "atoms_Å": "Mn 0.000 0.000 0.000; O -0.440 0.667 1.543; H -0.462 1.373 2.192"}}, {"species": "Mn(OH)⁻", "spin": "sextet", "⟨S²⟩_in_ωB97M-V": 8.78, "spins_relaxed": ["doublet", "quartet", "sextet", "octet"], "starts_relaxed": {"by the learned potential": 46, "by DFT": 10}, "in_ωB97X-D3(BJ)": {"parts": [{"part": "Mn", "count": 1, "Hirshfeld_charge_e": -0.56, "Hirshfeld_spin": 4.9}, {"part": "OH", "count": 1, "distances_Å": {"Mn–O": 1.934}, "Hirshfeld_charge_e": -0.44, "Hirshfeld_spin": 0.1}], "zero_point_energy_eV": 0.299, "harmonic_wavenumbers_cm⁻¹": "443 501 3884", "atoms_Å": "Mn 0.000 0.000 0.000; O -0.368 -1.267 1.414; H -1.126 -1.136 1.989"}}], "run_times": ["search over shapes, conformers and spins, with the learned potential OrbMol-v2 (3 atoms): 13 s on 4 vCPUs (AMD EPYC).", "ωB97X-D3(BJ) relaxations of a neutral species, with its vibrations, and its single points in four functionals and with spin–orbit coupling, and its ions at that structure, its Hartree–Fock orbitals and its dipole in small fields, in PySCF, 3 runs (1 to 3 atoms): 21 to 216 s each on 4 vCPUs (AMD EPYC).", "CCSD(T) in a quadruple-zeta basis, in PySCF, 3 runs (3 atoms): 46 to 92 s each on 8 vCPUs (AMD EPYC).", "search over the ions' shapes, conformers and spins, with the learned potential OrbMol-v2 (3 atoms): 29 s on 4 vCPUs (AMD EPYC).", "ωB97X-D3(BJ) relaxations of a cation, with its vibrations, and its single points in four functionals and with spin–orbit coupling, in PySCF, 3 runs (1 to 3 atoms): 16 to 116 s each on 4 vCPUs (AMD EPYC).", "ωB97X-D3(BJ) relaxations of an anion, with its vibrations, and its single points in four functionals and with spin–orbit coupling, in PySCF, 2 runs (2 to 3 atoms): 16 to 144 s each on 4 vCPUs (AMD EPYC).", "CCSD(T) in a quadruple-zeta basis, in PySCF, 5 runs (1 to 2 atoms): 8 to 21 s each on 4 vCPUs (AMD EPYC).", "ωB97X-D3(BJ) relaxations of an anion, in PySCF (1 atoms): 44 s on 4 vCPUs (AMD EPYC)."]}